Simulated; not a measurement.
{"formula": "Al4TiO8", "space_group": "C2/m", "property": "point defect", "of": {"defect": "Al on Ti's site"}, "method": {"name": "HSE06 supercell at one k-point, with the atoms held where r²SCAN left them after a search in PBEsol, and corrected for its size", "program": "VASP 6.6.1, with our DFT code for the band gap and the permittivities, and pydefect 0.10.1 for the correction", "known_error": "This sort of defect wasn't checked systematically, but donors' levels deeper than 0.1 eV were 0.3 eV from measured ones on average, and anion vacancies' 0.5 eV; it binds localised holes less deeply than our study in r²SCAN, by up to 2 eV in the widest gaps."}, "notes": ["Charges from +1 to −1 were calculated, in a supercell of 104 atoms whose images lie 11.0 Å apart. There, at one mean-value k-point, away from Γ, VASP relaxed nine defect structures with PBEsol, and then, with r²SCAN, the best at each charge that the defect held. A relaxation stops, often at its first step in the second functional, once it is predicted to gain under 4 meV more in the first or 8 meV in the second, and that gain is counted. One that runs out of steps may have up to 50 meV left. The size correction (after Kumagai and Oba) uses a static permittivity of 8 to 43 by axis.", "This Al has no valence electron left to give once the defect's charge is −1, so at +1 the further holes are on the host's atoms. Only the nearest neighbours are listed, so longer bonds may be left out.", "The remaining notes are on the crystal's structure and ground state.", "The gap in r²SCAN is typically 20 to 30% too narrow, by our tests."], "caution": "Some of these results are doubtful; see the notes after them.", "values": {"host_band_gap_eV": 4.17, "stable_charges": [1, 0, -1], "further_charges_may_be_stable": true, "transition_levels": [{"charges": "+1/0", "above_valence_band_eV": 0.5, "below_conduction_band_eV": 3.68}, {"charges": "0/-1", "above_valence_band_eV": 1.04, "below_conduction_band_eV": 3.14}]}, "structure": {"cell": {"a": 11.724, "b": 2.935, "c": 9.248, "beta": 123.82}, "sites": [["Al", "4i", 0.238, 0, 0.6323], ["Al", "4i", 0.4631, 0, 0.2892], ["Ti", "2a", 0, 0, 0], ["O", "4i", 0.1047, 0, 0.6846], ["O", "4i", 0.1702, 0, 0.2259], ["O", "4i", 0.3564, 0, 0.5435], ["O", "4i", 0.439, 0, 0.0834]], "relaxed_in": "r²SCAN", "starting_structure": "a calculated one, made by putting other elements into a structure from the Materials Project or the Crystallography Open Database and relaxing it with the learned potential PET-OMat"}, "ground_state": {"method": "r²SCAN", "program": "our DFT code", "energy_above_hull_meV_per_atom": 21, "magnetic_order": "none"}, "notes_on_the_results": {"notes": ["VASP then ran HSE06 on three of the defect's structures and on the perfect cell, with the atoms held. Those are the states that were stable in r²SCAN or might become so, and the hybrid hasn't tested any other charge. The valence-band top is the perfect cell's highest level, moved by r²SCAN's step from its k-point to the true top, and the gap of 4.2 eV is HSE06's by our DFT code.", "As the Fermi level rises through the gap, the defect's charge goes from +1 to 0, then −1. (+1/0) lies 0.50 eV above the valence-band top and 3.68 eV below the conduction-band bottom. (0/−1) lies 1.04 eV above the valence-band top and 3.14 eV below the conduction-band bottom.", "Counting from the valence-band top, the study from r²SCAN's energies, in the same gap, has (0/−1) at 1.76 eV. That study's energy at a charge of 0 isn't plain r²SCAN's, whose self-interaction tends to spread a carrier. The trapped hole's energy is taken from its orbital, as calculated in the same structure without that carrier.", "At a charge of −1, it has 6 O at 1.89 to 1.95 Å, where Ti had 6 O at 1.93 to 1.97 Å. At a charge of 0, with one unpaired electron and 77% of the atoms' spin on one O, it has 6 O at 1.81 to 2.02 Å, where Ti had 6 O at 1.93 to 1.97 Å. At a charge of +1, it has 6 O at 1.75 to 1.93 Å, where Ti had 6 O at 1.93 to 1.97 Å, and lies 0.3 Å off the site, and two O have formed a bond of 1.53 Å.", "At a charge of +1, HSE06 leaves a force of 0.8 eV/Å, net of any in the perfect cell, on an atom, so that state might gain up to some tenths of an eV by relaxing. With self-interaction taken out, the study in r²SCAN traps a hole 1.76 eV from the valence-band top, at a charge of 0. Methods can differ by half an eV or more on such a carrier, even on one structure.", "No starting structure put a second hole into the first one's distortion, so a state with two may lie lower than any here, which would deepen its level or add one.", "In the study in r²SCAN, the last hole at a charge of +1 is bound hardly more deeply, if at all, than one that traps itself in the perfect crystal, which gains 1.10 eV with its self-interaction avoided. So it may belong or pass to the host, and that charge may not be stable. In such a compound of Ti, HSE06's gap may be too wide as well as too narrow, and the levels' depths err with it."]}, "run_times": {"this_property": ["Our DFT code, r²SCAN single point (13 atoms, 80 k-points): 6 s on 4 vCPUs (Intel Xeon 6975P-C).", "Our DFT code, HSE06 single point with band energies (13 atoms, 108 k-points, bands at 3 k-points): 63 s on 16 vCPUs (AMD EPYC).", "Our DFT code, r²SCAN single point with band energies (13 atoms, 144 k-points, bands at 4 k-points): 9 s on 4 vCPUs (AMD EPYC).", "Our DFT code, r²SCAN DFPT Γ-point phonons, permittivity and Born charges with their ground state (13 atoms, 108 k-points, further k-points of its own for the field's response): 40 s on 4 vCPUs (Intel Xeon 6975P-C).", "pydefect, finite-size charge corrections, 16 runs: 2 to 4 s each on 4 vCPUs, summing to 40 s.", "Its runs, timed or not, include those on the perfect crystal, and the semilocal search for the defect's structures."]}}